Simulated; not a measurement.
{"formula": "Co2SiO4", "space_group": "Pnma", "property": "the elastic constants, and the bulk, shear and Young's moduli", "method": {"name": "small strains, starting from the crystal as relaxed in revTPSS", "program": "VASP 6.6.1", "run_in": "revTPSS", "as_run": ["VASP strained the relaxed crystal, in revTPSS."], "in_general": "The cell is strained slightly along each independent direction, its atoms are relaxed, and the elastic constants are read from the stresses, in the ground state's own method and magnetic order. The moduli are Hill's means for a dense polycrystal at 0 K. They say how a perfect crystal gives at first, and nothing of when it yields or breaks. Our DFT code, VASP or ABINIT gives the forces and stresses, and our own scripts fit the constants to them. Outside our DFT code they also relax the atoms, and they correct VASP's stress for its cutoff."}, "notes": ["VASP strained the relaxed crystal, in revTPSS."], "values": {"bulk_modulus_in_GPa": null, "shear_modulus_in_GPa": null, "Young's_modulus_in_GPa": null}, "structure": {"cell": {"a": 10.23, "b": 5.961, "c": 4.815}, "sites": [["Co", "4a", 0, 0, 0], ["Co", "4c", 0.2257, 0.25, 0.4946], ["Si", "4c", 0.4054, 0.25, 0.9266], ["O", "4c", 0.0544, 0.25, 0.7132], ["O", "4c", 0.4071, 0.25, 0.2668], ["O", "8d", 0.1642, 0.5302, 0.2774]], "relaxed_in": "revTPSS", "starting_structure": "a measured one from the Crystallography Open Database"}, "notes_on_the_results": {"notes": ["Stiffness: no result. A strained cell's calculation didn't finish."]}, "run_times": {"this_calculation": ["The learned potential PET-OMat, finite-difference Hessian to precondition DFT's relaxation, 5 runs: from 9 s to 19 s (both of those: 28 atoms) on 4 vCPUs, summing to 76 s.", "VASP, revTPSS relaxation (56 atoms, 16 k-points, spin-polarised, 4 steps): 3.8 h on 32 vCPUs (AMD EPYC).", "VASP, revTPSS relaxation, 2 runs (28 atoms, 80 k-points, spin-polarised): 70 min (4 steps) and 2.0 h (5 steps) on 16 vCPUs (Intel Xeon).", "VASP, revTPSS single point, 3 runs (spin-polarised): from 28 min (28 atoms, 80 k-points) to 5.8 h (56 atoms, 40 k-points) on 16 vCPUs, summing to 9.9 h.", "VASP, revTPSS relaxation, unfinished (56 atoms, 40 k-points, spin-polarised): 5.0 h on 32 vCPUs (AMD EPYC).", "VASP, revTPSS relaxation in a fixed cell for the elastic constants, unfinished (28 atoms, 180 k-points, spin-polarised): 5.0 h on 32 vCPUs (Intel Xeon).", "Together these used 650 vCPU-hours."]}}